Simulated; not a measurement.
{"material": "amorphous SiO₂/largely crystalline HfO₂ with an oxide layer of 50% Al and 50% Tc", "family": "dipole layers between amorphous silica and largely crystalline hafnia", "design": {"dopant": "Tc", "codopant": "Al", "share": 50}, "added_cations_1e14_per_cm2": {"Al": 3.63, "Tc": 3.63}, "method": "Learned potentials made this structure. NEP89 quenched the two films, and PET-MAD relaxed them, and then, with every mass set to 25 u, melted the middle of the stack at 5000 K, held it at 3200 K for 4.5 ps, cooled it to 1400 K in 9 ps and then to 100 K, and relaxed it. r²SCAN at 500 eV (PAW, Γ point, dipole correction) then relaxed it for up to 12 steps, towards 0.12 eV/Å. Atoms tagged 0 stayed where the potentials put them, and those tagged 2 moved as one body. The undoped stacks' and crystalline oxides' values were calculated beforehand in the DFT code, with the same PAW files. A threshold shift is the vacuum step of a blank, which is the same stack with a layer of HfO₂, less this stack's. In trials with Tc alone, no chain of bonds joined the silica to the hafnia in 8 of 11 cells. The shift of such a cell is that of two separate faces with the oxide between them, and not of a bonded gate stack.", "check_against_measurements": "This method missed its check: for six elements, differences between mean shifts were 0.32 V off, where 0.25 was allowed and predicting no change gives 0.44. That supports a large change's direction, and not its size. The other quantities are unchecked. Measured with Al alone, in other stacks: +40 mV for each 10¹⁴/cm² (Suarez-Segovia et al., IEEE Electron Device Letters), and +0.12 V for 0.56 nm of its oxide (Zheng et al., IEEE Transactions on Electron Devices, 2022). No measured shift was compared for Tc.", "limits": "There is no silicon channel, gate metal or fixed charge, and the layer was put at the interface by hand. The potentials have no explicit long-range electrostatics. PET-MAD's energies favour large dipoles more than r²SCAN's do, so it probably exaggerates differences between layers. The slab's free faces can set its gap. The melt's height is fixed by an assumed volume for each oxide, which the added thickness mostly repeats.", "note": "This is one small glass. Its step scatters from glass to glass by 0.6 to 1.2 V, depending on the layer, so only the mean of many is a prediction. A state's shares are as the DFT code divides it among the atoms, and another division would give other shares.", "zero_of_the_shifts": "The blank only adds HfO₂ to HfO₂, which should shift nothing, yet its vacuum step lies 0.26 ± 0.05 V from that of the stack with no layer, for an unknown cause. So the zero of these shifts is unsure by about that much, and those from the blank were mostly more negative than the measured ones.", "r2SCAN": {"vacuum_step_hafnia_less_silica_eV": -2.789, "slab_gap_eV": 2.028, "highest_filled_state_shares": {"O": 0.96, "Si": 0.04, "Hf": 0.0, "Tc": 0.0, "Al": 0.0}, "lowest_empty_state_shares": {"O": 0.5, "Si": 0.0, "Hf": 0.03, "Tc": 0.47, "Al": 0.0}, "threshold_shift_V": 2.041, "largest_force_left_eV_per_angstrom": 0.484, "dopants": {"Al": {"effective_coordination_number": 4.4, "oxygen_bond_angstrom": 1.82, "share_of_its_oxygens_on_Si": 0.07, "share_of_its_oxygens_on_Hf": 0.71}, "Tc": {"effective_coordination_number": 3.92, "oxygen_bond_angstrom": 1.712, "share_of_its_oxygens_on_Si": 0.0, "share_of_its_oxygens_on_Hf": 0.38}}, "Si_O_Si_bridges": 48, "oxygens_on_one_Si": 1, "O_O_bonds": 0}, "structure_from_the_learned_potentials": {"cell_angstrom": [10.5, 10.5, 30.0], "elements": "O Si Si O Si Si O O O O O O O O Si Si O Si O O Si O Si O O O O O O O O O Si Si Si Si O Si O O O O O O O O O Si Si Si O O Si O Si Si Si O O Si O Si O O O O O O O O Si O O O O Hf O Hf Hf O O Hf O O Hf O O O O O O O O O Hf O O O O Hf Hf O Hf Hf Hf O O Hf O Hf O O Hf Hf Hf O Hf O Hf Hf O Hf O O O O O O O O O O O O Hf O O Hf O O Hf Hf O O O Tc Al O O O O O O O O O O Al O O Al O Tc O Tc O Tc O O O O Al", "tags": "0011110101001001111010101000011110000011100111111000010001011110000010012121122121112112222211121212122112222122222112121111111221211112222112121111111111111111111111111111", "positions_angstrom": [[3.792, 8.636, 7.462], [7.759, 6.128, 5.729], [9.806, 1.117, 9.218], [5.536, 9.404, 12.067], [0.06, 8.688, 8.74], [2.091, 9.478, 10.849], [2.529, 9.743, 5.533], [4.048, 5.259, 9.657], [0.84, 8.974, 7.336], [9.665, 7.344, 8.795], [9.82, 1.981, 7.865], [0.315, 0.647, 5.845], [1.108, 8.568, 9.959], [5.934, 2.507, 5.439], [5.158, 8.145, 8.204], [5.844, 0.451, 11.634], [8.052, 3.432, 11.647], [3.187, 1.156, 8.891], [4.58, 1.433, 11.967], [5.305, 6.587, 7.821], [0.822, 1.397, 11.733], [7.894, 6.068, 7.34], [4.825, 5.286, 11.09], [7.062, 10.428, 5.393], [6.51, 3.039, 9.48], [6.581, 5.103, 5.281], [7.075, 1.338, 7.591], [5.059, 8.904, 5.156], [7.426, 7.683, 5.32], [5.069, 8.281, 9.791], [3.094, 8.532, 11.644], [6.097, 0.492, 10.033], [7.444, 4.108, 10.3], [0.003, 4.905, 5.868], [1.467, 10.311, 6.618], [2.9, 5.617, 5.662], [6.392, 8.9, 7.461], [5.436, 4.038, 5.746], [4.148, 4.026, 11.867], [4.743, 6.698, 11.89], [8.572, 1.449, 10.182], [0.161, 3.307, 5.715], [8.515, 2.015, 5.542], [6.409, 5.221, 10.805], [1.261, 10.349, 11.938], [0.607, 1.538, 10.109], [3.19, 2.462, 9.885], [8.428, 1.864, 11.757], [6.098, 1.592, 8.842], [7.073, 1.446, 5.972], [10.377, 5.223, 7.467], [4.625, 1.343, 8.17], [3.629, 8.592, 5.826], [8.646, 4.862, 9.489], [6.535, 8.962, 5.822], [9.963, 1.967, 6.245], [4.356, 5.309, 8.086], [2.05, 2.353, 12.207], [9.2, 5.596, 5.147], [3.509, 2.575, 11.49], [3.033, 10.394, 9.894], [4.648, 8.229, 11.361], [9.676, 10.028, 8.947], [1.372, 5.433, 5.194], [4.016, 4.548, 5.075], [2.956, 5.472, 7.288], [5.168, 4.098, 7.362], [2.117, 0.875, 7.692], [9.89, 1.672, 12.462], [3.246, 7.139, 5.254], [9.157, 5.873, 8.32], [7.22, 0.958, 12.357], [4.239, 7.382, 24.925], [8.935, 2.064, 20.229], [0.742, 10.196, 24.88], [9.699, 0.37, 20.832], [0.52, 8.98, 21.323], [0.741, 3.576, 23.39], [4.242, 8.828, 23.403], [9.221, 4.431, 15.267], [5.993, 4.991, 22.908], [9.617, 7.77, 20.408], [9.592, 9.688, 19.181], [5.636, 0.471, 16.516], [4.24, 3.575, 23.392], [8.807, 4.467, 18.87], [5.058, 2.865, 18.646], [5.993, 10.241, 22.918], [0.74, 4.941, 24.865], [7.739, 10.195, 24.879], [7.743, 4.942, 24.865], [2.491, 4.99, 22.909], [3.308, 9.386, 16.059], [2.674, 4.278, 19.351], [2.443, 9.617, 20.671], [7.738, 2.138, 24.921], [7.457, 8.195, 17.651], [7.738, 7.382, 24.924], [9.529, 7.22, 18.502], [5.99, 6.238, 24.495], [6.085, 9.35, 20.3], [4.239, 2.136, 24.923], [0.741, 8.829, 23.405], [7.228, 2.807, 19.308], [2.344, 5.78, 20.797], [2.492, 2.461, 23.108], [9.491, 7.715, 23.113], [7.741, 8.829, 23.404], [9.49, 10.241, 22.923], [6.281, 5.748, 21.018], [5.99, 7.714, 23.112], [2.49, 10.242, 22.921], [9.49, 6.236, 24.495], [9.489, 0.994, 24.504], [2.49, 6.237, 24.495], [8.294, 6.267, 20.77], [9.509, 4.475, 20.699], [0.741, 2.138, 24.92], [9.306, 8.971, 17.263], [5.99, 0.99, 24.502], [0.568, 6.134, 14.022], [7.674, 6.238, 18.345], [6.318, 4.819, 19.223], [4.355, 9.11, 21.288], [0.854, 3.657, 21.278], [7.544, 3.897, 21.269], [9.173, 7.256, 15.777], [9.49, 2.462, 23.109], [4.245, 10.194, 24.877], [0.146, 0.348, 16.788], [4.242, 4.941, 24.865], [4.051, 3.298, 21.369], [3.439, 0.835, 19.899], [8.01, 9.118, 21.199], [2.462, 2.552, 20.544], [9.491, 4.99, 22.908], [5.989, 2.462, 23.109], [7.739, 3.577, 23.39], [2.491, 7.716, 23.113], [0.311, 6.116, 20.69], [4.683, 0.964, 18.279], [2.49, 0.992, 24.503], [4.496, 5.202, 17.225], [0.741, 7.382, 24.924], [7.168, 5.33, 16.698], [2.31, 8.619, 17.176], [4.459, 4.548, 18.95], [4.368, 5.74, 20.435], [2.906, 1.407, 17.117], [0.743, 8.34, 16.462], [6.428, 0.861, 19.591], [7.938, 10.151, 16.295], [3.003, 7.189, 17.707], [1.094, 0.898, 20.843], [2.047, 9.647, 18.568], [0.791, 2.477, 18.506], [0.794, 5.578, 16.688], [7.701, 3.795, 16.009], [7.679, 2.492, 17.374], [3.326, 6.503, 15.106], [7.183, 1.256, 16.087], [2.435, 7.635, 20.276], [4.827, 6.18, 15.776], [5.192, 9.43, 18.447], [10.213, 5.879, 15.439], [6.362, 7.418, 19.833], [1.179, 1.732, 17.024], [5.538, 7.805, 15.984], [7.214, 2.528, 14.936], [5.582, 5.29, 14.575], [0.91, 2.778, 15.747], [6.23, 9.249, 16.91]]}, "structure_after_r2SCAN": {"cell_angstrom": [10.5, 10.5, 30.0], "elements": "O Si Si O Si Si O O O O O O O O Si Si O Si O O Si O Si O O O O O O O O O Si Si Si Si O Si O O O O O O O O O Si Si Si O O Si O Si Si Si O O Si O Si O O O O O O O O Si O O O O Hf O Hf Hf O O Hf O O Hf O O O O O O O O O Hf O O O O Hf Hf O Hf Hf Hf O O Hf O Hf O O Hf Hf Hf O Hf O Hf Hf O Hf O O O O O O O O O O O O Hf O O Hf O O Hf Hf O O O Tc Al O O O O O O O O O O Al O O Al O Tc O Tc O Tc O O O O Al", "tags": "0011110101001001111010101000011110000011100111111000010001011110000010012121122121112112222211121212122112222122222112121111111221211112222112121111111111111111111111111111", "positions_angstrom": [[3.792, 8.636, 7.462], [7.759, 6.128, 5.729], [9.785, 1.162, 9.267], [5.557, 9.374, 12.062], [0.039, 8.713, 8.739], [2.113, 9.457, 10.828], [2.529, 9.743, 5.533], [4.027, 5.248, 9.652], [0.84, 8.974, 7.336], [9.649, 7.359, 8.792], [9.82, 1.981, 7.865], [0.315, 0.647, 5.845], [1.104, 8.577, 9.948], [5.934, 2.507, 5.439], [5.158, 8.145, 8.204], [5.902, 0.404, 11.594], [8.056, 3.502, 11.657], [3.188, 1.147, 8.883], [4.654, 1.414, 11.934], [5.305, 6.587, 7.821], [0.897, 1.384, 11.694], [7.894, 6.068, 7.34], [4.858, 5.269, 11.042], [7.062, 10.428, 5.393], [6.509, 3.008, 9.497], [6.581, 5.103, 5.281], [7.075, 1.338, 7.591], [5.059, 8.904, 5.156], [7.426, 7.683, 5.32], [5.073, 8.296, 9.782], [3.109, 8.5, 11.634], [6.148, 0.448, 9.998], [7.469, 4.085, 10.269], [0.003, 4.905, 5.868], [1.467, 10.311, 6.618], [2.9, 5.617, 5.662], [6.392, 8.9, 7.461], [5.436, 4.038, 5.746], [4.224, 4.005, 11.856], [4.793, 6.683, 11.836], [8.647, 1.544, 10.326], [0.161, 3.307, 5.715], [8.515, 2.015, 5.542], [6.426, 5.226, 10.702], [1.325, 10.337, 11.941], [0.67, 1.512, 10.082], [3.223, 2.459, 9.874], [8.462, 1.956, 11.983], [6.1, 1.575, 8.835], [7.073, 1.446, 5.972], [10.377, 5.223, 7.467], [4.625, 1.343, 8.17], [3.629, 8.592, 5.826], [8.674, 4.837, 9.471], [6.535, 8.962, 5.822], [9.963, 1.967, 6.245], [4.356, 5.309, 8.086], [2.134, 2.326, 12.195], [9.2, 5.596, 5.147], [3.581, 2.556, 11.462], [3.063, 10.383, 9.893], [4.664, 8.217, 11.339], [9.666, 10.062, 8.975], [1.372, 5.433, 5.194], [4.016, 4.548, 5.075], [2.956, 5.472, 7.288], [5.168, 4.098, 7.362], [2.117, 0.875, 7.692], [10.019, 1.664, 12.479], [3.246, 7.139, 5.254], [9.157, 5.873, 8.32], [7.268, 0.856, 12.342], [5.213, 7.311, 24.004], [9.903, 1.976, 19.267], [1.716, 10.125, 23.959], [10.658, 0.284, 19.906], [1.481, 8.898, 20.398], [1.715, 3.506, 22.469], [5.216, 8.757, 22.482], [10.048, 4.474, 14.099], [6.968, 4.92, 21.988], [10.607, 7.7, 19.436], [10.556, 9.61, 18.247], [6.573, 0.432, 15.568], [5.215, 3.505, 22.472], [9.785, 4.367, 17.928], [6.004, 2.818, 17.694], [6.967, 10.17, 21.998], [1.714, 4.871, 23.944], [8.713, 10.125, 23.959], [8.717, 4.872, 23.944], [3.466, 4.919, 21.988], [4.335, 9.214, 15.249], [3.646, 4.239, 18.458], [3.416, 9.558, 19.754], [8.713, 2.067, 24.0], [8.396, 8.132, 16.743], [8.713, 7.312, 24.003], [10.499, 7.144, 17.517], [6.964, 6.167, 23.574], [7.056, 9.294, 19.366], [5.213, 2.065, 24.002], [1.715, 8.759, 22.485], [8.223, 2.748, 18.326], [3.328, 5.722, 19.886], [3.466, 2.39, 22.187], [10.465, 7.644, 22.193], [8.715, 8.758, 22.483], [10.464, 10.171, 22.003], [7.268, 5.686, 20.111], [6.964, 7.644, 22.192], [3.464, 10.172, 22.0], [10.464, 6.166, 23.574], [10.463, 0.924, 23.584], [3.465, 6.167, 23.574], [9.274, 6.195, 19.779], [10.491, 4.399, 19.759], [1.715, 2.067, 23.999], [10.225, 8.926, 16.321], [6.964, 0.92, 23.581], [1.036, 6.305, 12.562], [8.639, 6.169, 17.419], [7.301, 4.738, 18.332], [5.331, 9.086, 20.37], [1.823, 3.596, 20.376], [8.537, 3.82, 20.349], [10.033, 7.318, 14.716], [10.464, 2.392, 22.189], [5.219, 10.123, 23.956], [1.036, 0.438, 15.938], [5.216, 4.871, 23.945], [5.022, 3.222, 20.44], [4.377, 0.772, 18.927], [8.997, 9.062, 20.271], [3.412, 2.468, 19.63], [10.466, 4.919, 21.987], [6.963, 2.392, 22.188], [8.714, 3.506, 22.47], [3.466, 7.645, 22.192], [1.288, 6.042, 19.719], [5.643, 0.917, 17.33], [3.465, 0.922, 23.582], [5.498, 5.315, 16.455], [1.715, 7.311, 24.003], [8.15, 5.259, 15.778], [3.177, 8.537, 16.265], [5.429, 4.484, 18.089], [5.355, 5.684, 19.557], [3.839, 1.326, 16.11], [1.627, 8.472, 15.467], [7.389, 0.823, 18.624], [8.86, 10.104, 15.377], [3.658, 7.055, 16.868], [2.052, 0.819, 20.003], [2.94, 9.568, 17.664], [1.92, 2.335, 17.818], [1.782, 5.729, 15.134], [8.658, 3.776, 14.992], [8.584, 2.466, 16.334], [4.234, 6.502, 14.363], [8.108, 1.182, 15.099], [3.42, 7.583, 19.394], [5.766, 6.15, 14.918], [6.172, 9.382, 17.523], [10.985, 5.979, 14.106], [7.317, 7.365, 18.949], [2.141, 1.74, 16.222], [6.544, 7.746, 15.02], [8.215, 2.454, 13.911], [6.428, 5.136, 13.757], [1.778, 2.96, 15.138], [7.182, 9.202, 15.97]]}, "run_times": ["melt and quench of 2 cells with the learned potential PET-MAD, 64 runs (172 atoms): 3,551 to 6,414 s each on 4 vCPUs (AMD EPYC, Intel Xeon).", "r²SCAN relaxation, 128 runs (172 atoms): 168 to 1,793 s each on 16 vCPUs (AMD EPYC, Intel Xeon).", "HSE06 single point, 2 runs (172 atoms): 1,101 to 1,253 s each on 16 vCPUs (AMD EPYC, Intel Xeon)."]}